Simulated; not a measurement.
{"formula": "NaY(BH4)4", "space_group": "C222_1", "property": "relaxed structure and formation energy", "method": {"name": "r²SCAN", "program": "dft", "known_error": "On compounds other than oxides and halides in our tests, it missed measured formation enthalpies by 0.06 eV per atom and volumes by 1.6% on average. Its competing phases and elements may have used any of our builds. Put on one zero, their energies agreed within 0.13 meV per atom in nine of ten, but about one magnetic run in fifty ended in another state."}, "notes": ["A learned potential took the relaxation's first steps, and DFT finished it. No distortion of lower symmetry was looked for, except any that an order of spins or orbitals brings, so the crystal may be unstable against one.", "The hull is built from a list of measured and predicted phases of these elements, in the same method. Most of those were relaxed by a learned potential and then loosely by DFT, which in a few left the potential's cell as it was.", "In our tests the cohesive energies of 22 transition metals missed by 0.4 eV per atom on average, and a compound carries its elements' errors in proportion.", "The formation energy leaves out zero-point energy, which matters with so much hydrogen.", "A label such as B1 counts that element's sites, in the structure's order.", "The formation energy is relative to bcc Na, hcp Y (ferromagnetic in r²SCAN, unlike the real metal; the moments lower that metal by about 40 meV per Y atom), α-rhombohedral B and H₂ molecules.", "The gap in r²SCAN is typically 20 to 30% too narrow, by our tests."], "values": {"formation_energy_eV_per_atom": -0.334, "energy_above_hull_meV_per_atom": 14, "cohesive_energy_eV_per_atom": 3.39, "band_gap_eV": 6.4, "gap_is_direct": false, "least_direct_gap_eV": 6.49, "density_g_per_cm3": 1.2, "volume_Å3_per_atom": 10.79, "magnetic_order": "none", "dimensions_of_bonding": 3, "is_polar": false, "nearest_neighbours_Å": {"B–H": 1.2, "Y–H": 2.28, "Na–H": 2.29}, "neighbours": {"Na": "10 H at 2.29 to 2.85 Å", "Y": "12 H at 2.28 to 2.37 Å", "B1 and B2": "4 H at 1.20 to 1.24 Å", "H1": "1 B at 1.20 Å and 1 Na at 2.29 Å", "H2, H4, H5 and H8": "1 B at 1.23 Å and 1 Y at 2.28 to 2.33 Å", "H3 and H7": "1 B at 1.24 Å, 1 Y at 2.32 to 2.37 Å and 1 Na at 2.55 to 2.65 Å", "H6": "1 B at 1.20 Å and 2 Na at 2.45 and 2.85 Å"}, "shortest_distances_of_other_pairs_Å": {"Y–B": 2.46, "Na–B": 2.83}, "lowest_mixture_of_other_formulas": [{"formula": "Y(BH4)3", "space_group": "Fm-3c", "share_of_atoms": 0.727, "formation_energy_eV_per_atom": -0.335, "structure_is_by_analogy": true}, {"formula": "NaBH4", "space_group": "P4_2/nmc", "share_of_atoms": 0.273, "formation_energy_eV_per_atom": -0.383, "structure_is_from": "the Materials Project"}], "energy_above_that_mixture_meV_per_atom": 14}, "structure": {"cell": {"a": 8.561, "b": 12.145, "c": 9.133}, "sites": [["Na", "4a", 0.0645, 0, 0], ["Y", "4b", 0, 0.6547, 0.25], ["B", "8c", 0.0019, 0.2276, 0.9698], ["B", "8c", 0.2382, 0.4614, 0.7508], ["H", "8c", -0.0003, 0.1729, 0.4211], ["H", "8c", 0.0314, 0.3241, 0.9998], ["H", "8c", 0.102, 0.1976, 0.8807], ["H", "8c", 0.125, 0.2255, 0.5942], ["H", "8c", 0.1411, 0.4948, 0.8395], ["H", "8c", 0.1438, 0.0149, 0.7433], ["H", "8c", 0.1755, 0.466, 0.6291], ["H", "8c", 0.236, 0.1362, 0.2764]], "relaxed_in": "r²SCAN", "before_relaxation": {"source": "a calculated one from the Materials Project", "space_group": "C222_1", "cell": {"a": 8.676, "b": 12.31, "c": 9.217}, "sites": [["Na", "4a", 0.0615, 0, 0], ["Y", "4b", 0, 0.6524, 0.25], ["B", "8c", 0.0017, 0.2306, 0.9678], ["B", "8c", 0.2356, 0.4632, 0.7498], ["H", "8c", 0.0006, 0.1758, 0.424], ["H", "8c", 0.0314, 0.3259, 0.9998], ["H", "8c", 0.1014, 0.2009, 0.8793], ["H", "8c", 0.1245, 0.2291, 0.5955], ["H", "8c", 0.1407, 0.4962, 0.8397], ["H", "8c", 0.148, 0.0168, 0.7449], ["H", "8c", 0.1728, 0.4684, 0.6288], ["H", "8c", 0.2368, 0.1335, 0.2751]]}}, "notes_on_the_results": {"notes": ["Through its 10 H, Na shares edges with 2 Na and 4 B, and corners with 4 Y and 2 B. Through its 12 H, Y shares faces with 4 B, and corners with 4 Na. Through its 4 H, B1 shares a face with 1 Y, and an edge with 1 Na. Through its 4 H, B2 shares a face with 1 Y, an edge with 1 Na, and a corner with 1 Na.", "Another structure of this formula, one from the Materials Project in space group Cmcm, lies 1 meV per atom above the crystal, which counts as a tie, and its volume is about 3% smaller.", "The relaxed crystal is itself among the listed phases, one from the Materials Project, and the Materials Project or the COD lists a sample in its space group.", "No moments survive from a start with parallel spins.", "The band gap is indirect, from a point near k = (0.5, 0.5, 0.33) to a point near k = (0, 1, 0.25). The least direct gap lies at a point near k = (0, 1, 0.25). Here k is in the reciprocal axes of the conventional cell."]}, "run_times": {"relaxation_and_ground_state": ["The learned potential PET-MAD, first guess at the structure, which DFT may not use (44 atoms): 17 s on 4 vCPUs (Intel Xeon).", "r²SCAN single point, 2 runs (44 atoms): 9 s (3×3×3 k-mesh, spin-polarised) and 13 s (96 k-points) on 16 vCPUs (AMD EPYC).", "r²SCAN relaxation (44 atoms, 3×3×3 k-mesh, 5 steps): 9 s on 16 vCPUs (AMD EPYC).", "r²SCAN single point with band energies, 2 runs (44 atoms, 3×3×3 k-mesh): 10 s (bands at 19 k-points) and 15 s (bands at 34 k-points) on 16 vCPUs (AMD EPYC).", "Together these used 16 vCPU-minutes."]}}